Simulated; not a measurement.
{"formula": "CuIrF6", "space_group": "C2/c", "property": "Bader charges", "method": {"name": "r²SCAN+U (U = 3 eV on Cu), with Bader's analysis of the density", "program": "our DFT code", "known_error": "In our tests on over 100 crystals, our DFT code's and VASP's mean charges of an element differed by 0.01 e in the median, and by about 0.3 e at most, in perchlorates, where our DFT code's match a calculation with all the electrons."}, "notes": ["A Bader charge is not an oxidation state: in a salt it's usually smaller, and in an alloy it also counts how the atoms share the space.", "Our own script averages the atoms' charges, and gives any maximum of the density on a bond between two like atoms of a non-metal or metalloid to those atoms.", "The values leave out spin–orbit coupling.", "The remaining notes are on the crystal's structure and ground state.", "With spin–orbit coupling a gap in r²SCAN+U is usually too narrow, so it needn't be nearer the real one than the gap without.", "The magnetic orders were compared without spin–orbit coupling, which is strong on Ir, and can change which is lowest.", "r²SCAN+U can choose the wrong magnetic order, or give one to a crystal that really has none.", "Where Cu is beyond divalent, the gap and the moments can be false: r²SCAN with a U gave both to LaCuO₃, whose films are paramagnetic metals (Wang et al., arXiv:2504.07369, 2025).", "With a U, an order of the d orbitals can distort a crystal far more than it really does."], "caution": "The crystal's structure or ground state is in some doubt; see the notes after the results.", "structure": {"cell": {"a": 4.87, "b": 8.566, "c": 9.327, "beta": 93.63}, "sites": [["Cu", "4e", 0, 0.3413, 0.25], ["Ir", "4a", 0, 0, 0], ["F", "8f", 0.1589, 0.1578, 0.1263], ["F", "8f", 0.178, 0.1633, 0.6252], ["F", "8f", 0.1859, 0.493, 0.1147]], "relaxed_in": "r²SCAN+U (U = 3 eV on Cu)", "starting_structure": "a calculated one from the Alexandria database"}, "values": {"mean_charges_e": {"Cu": 1.48, "Ir": 2.21, "F": -0.62}, "mean_basin_volumes_Å3": {"Cu": 8.9, "Ir": 11.9, "F": 12.7}}, "ground_state": {"method": "r²SCAN+U", "program": "our DFT code", "energy_above_hull_meV_per_atom": 0, "magnetic_order": "antiferromagnetic"}, "notes_on_the_results": {"notes": ["The remaining notes are on the crystal's structure and ground state.", "The crystal's relaxation began in space group P-31c with 16 atoms in the primitive cell, and didn't keep that symmetry.", "The ground state's band edges weren't searched for again with spin–orbit coupling, so its gap with that may be too wide.", "The crystal has moments on Ir, which has no U, and in our tests on such compounds the gap in r²SCAN+U was typically a third of HSE06's."]}, "run_times": {"this_property": ["Our DFT code, r²SCAN+U single point with Bader charges (32 atoms, 120 k-points, spin-polarised): 60 s on 16 vCPUs (AMD EPYC)."]}}